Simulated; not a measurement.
{"formula": "Li2CrV3O8", "space_group": "C2/c", "property": "electric field gradients and quadrupole couplings", "method": {"name": "r²SCAN+U (U = 1 eV on Cr and 1 eV on V)", "program": "dft", "known_error": "In our tests on 74 crystals, none a known magnet or with a U, 83 quadrupole couplings lay typically 10% from the measured ones, but small ones can be far off, and in four salts with nearly degenerate d orbitals Fe's Mössbauer splittings were mostly 1.6 to 3 times too large."}, "notes": ["The gradients are for atoms at rest. Vzz is the tensor's principal value of largest size. A coupling is the size of eQVzz/h, for the isotope's tabulated quadrupole moment Q (Stone, IAEA, INDC(NDS)-0833, 2021). A site's number counts its element's sites in the structure's order.", "The gradients are those of the magnetic state, whose order, uneven filling of the orbitals or slight distortion can give a site a gradient or an asymmetry that the structure's symmetry forbids. Where it makes a site's atoms differ, the largest is given. An NQR line leaves out the hyperfine field of that order, which would split it.", "The remaining notes are on the crystal's structure and ground state.", "In our tests on oxides, the gap in r²SCAN with a U missed measured ones by 0.5 eV on average, and was about as often too wide as too narrow.", "r²SCAN+U can choose the wrong magnetic order, or give one to a crystal that really has none."], "caution": "Some of these results are doubtful; see the notes after them.", "values": {"sites": {"Li": {"Vzz_1e21_V_per_m2": 0.046, "asymmetry": 0.71, "isotope": "7Li", "quadrupole_coupling_size_MHz": 0.044, "highest_NQR_line_MHz": 0.024}, "Cr": {"Vzz_1e21_V_per_m2": 1.27, "asymmetry": 0.94, "isotope": "53Cr", "quadrupole_coupling_size_MHz": 4.6, "highest_NQR_line_MHz": 2.62}, "V1": {"Vzz_1e21_V_per_m2": 5.77, "asymmetry": 0.51, "Vzz_axis": "at 33° to its shortest bond (to O)", "isotope": "51V", "quadrupole_coupling_size_MHz": 7.26, "highest_NQR_line_MHz": 1.51}, "V2": {"Vzz_1e21_V_per_m2": 5.52, "asymmetry": 0.41, "Vzz_axis": "at 22° to its shortest bond (to O)", "isotope": "51V", "quadrupole_coupling_size_MHz": 6.94, "highest_NQR_line_MHz": 1.46}, "V3": {"Vzz_1e21_V_per_m2": 5.35, "asymmetry": 0.26, "Vzz_axis": "at 25° to its shortest bond (to O)", "isotope": "51V", "quadrupole_coupling_size_MHz": 6.72, "highest_NQR_line_MHz": 1.43}, "O1": {"Vzz_1e21_V_per_m2": -1.15, "asymmetry": 0.45, "isotope": "17O", "quadrupole_coupling_size_MHz": 0.714, "highest_NQR_line_MHz": 0.206}, "O2": {"Vzz_1e21_V_per_m2": -2.83, "asymmetry": 0.96, "isotope": "17O", "quadrupole_coupling_size_MHz": 1.75, "highest_NQR_line_MHz": 0.466}, "O3": {"Vzz_1e21_V_per_m2": -1.78, "asymmetry": 0.53, "isotope": "17O", "quadrupole_coupling_size_MHz": 1.1, "highest_NQR_line_MHz": 0.315}, "O4": {"Vzz_1e21_V_per_m2": -1.85, "asymmetry": 0.18, "isotope": "17O", "quadrupole_coupling_size_MHz": 1.15, "highest_NQR_line_MHz": 0.342}}}, "structure": {"cell": {"a": 10.05, "b": 5.956, "c": 9.904, "beta": 107.59}, "sites": [["Li", "8f", 0.1857, 0.2499, 0.3109], ["Cr", "4c", 0.25, 0.25, 0], ["V", "4a", 0, 0, 0], ["V", "4b", 0, 0.5, 0], ["V", "4e", 0, 0.7589, 0.25], ["O", "8f", 0.1071, 0.2579, 0.6225], ["O", "8f", 0.1119, 0.2511, 0.1065], ["O", "8f", 0.1174, 0.4767, 0.8841], ["O", "8f", 0.1208, 0.0267, 0.8772]], "relaxed_in": "r²SCAN+U (U = 1 eV on Cr and 1 eV on V)", "starting_structure": "a calculated one from the Materials Project"}, "ground_state": {"method": "r²SCAN+U", "program": "dft", "energy_above_hull_meV_per_atom": 22, "magnetic_order": "ferrimagnetic"}, "notes_on_the_results": {"notes": ["By Löwdin's projections, V1's d orbitals hold 3.27 electrons, and dxy + dx²−y² − (dxz + dyz)/2 − dz² is +0.40, with z along the axis of Vzz; V2's d orbitals hold 3.16 electrons, and dxy + dx²−y² − (dxz + dyz)/2 − dz² is +0.54, with z along the axis of Vzz; V3's d orbitals hold 3.20 electrons, and dxy + dx²−y² − (dxz + dyz)/2 − dz² is +0.51, with z along the axis of Vzz. These counts move charge from anions to cations, so they compare only between sites with like neighbours, and to about 0.03 electron. A positive imbalance makes Vzz more positive, but uneven p orbitals, which aren't counted, often outweigh it.", "Where the asymmetry is near 1, Vzz's sign and axis say little.", "The remaining notes are on the crystal's structure and ground state.", "The electrons with a U may settle in several states, and this is the lowest that a search found in this cell."]}, "run_times": {"this_property": ["r²SCAN+U single point with electric field gradients (28 atoms, 192 k-points, spin-polarised): 78 s on 16 vCPUs (Intel Xeon).", "r²SCAN+U single point (28 atoms, 192 k-points, spin-polarised): 95 s on 16 vCPUs (Intel Xeon).", "Together these used 46 vCPU-minutes."]}}